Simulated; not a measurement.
{"formula": "La2AgAl", "space_group": "Pmm2", "property": "relaxed structure and formation energy", "method": {"name": "r²SCAN", "program": "dft", "known_error": "On alloys and other crystals with few anions or none in our tests, it missed measured formation enthalpies by 0.05 eV per atom and volumes by 1.5% on average. Its competing phases and elements may have used any of our builds. Put on one zero, their energies agreed within 0.13 meV per atom in nine of ten, but about one magnetic run in fifty ended in another state."}, "notes": ["A learned potential took the relaxation's first steps, and DFT finished it. No distortion of lower symmetry was looked for, except any that an order of spins or orbitals brings, so the crystal may be unstable against one.", "The hull is built from a list of measured and predicted phases of these elements, in the same method. Most of those were relaxed by a learned potential and then loosely by DFT, which in a few left the potential's cell as it was.", "In our tests the cohesive energies of 22 transition metals missed by 0.4 eV per atom on average, and a compound carries its elements' errors in proportion.", "The states at the Fermi level are averaged over about 0.1 eV.", "A label such as La1 counts that element's sites, in the structure's order.", "The formation energy is relative to double hcp La, fcc Ag and fcc Al."], "values": {"formation_energy_eV_per_atom": -0.32, "energy_above_hull_meV_per_atom": 47, "cohesive_energy_eV_per_atom": 3.9, "band_gap_eV": 0.0, "states_at_fermi_level_per_eV_per_atom": 0.8, "unenhanced_sommerfeld_coefficient_mJ_per_K2_per_mol_of_atoms": 1.89, "density_g_per_cm3": 6.42, "volume_Å3_per_atom": 26.67, "magnetic_order": "none", "dimensions_of_bonding": 3, "is_polar": true, "nearest_neighbours_Å": {"Ag–Al": 3.09, "La–Ag": 3.18, "La–Al": 3.25}, "neighbours": {"La1": "4 Ag (2 at 3.18 and 2 at 3.57 Å), 4 Al at 3.25 Å and 4 La (2 at 3.32 and 2 at 3.76 Å)", "La2": "4 Al (2 at 3.27 and 2 at 3.48 Å), 4 Ag at 3.28 Å and 4 La (2 at 3.32 and 2 at 3.76 Å)", "Ag": "2 Al at 3.09 Å, 8 La (2 at 3.18, 4 at 3.28 and 2 at 3.57 Å) and 2 Ag at 3.76 Å [anticuboctahedron]", "Al": "2 Ag at 3.09 Å and 8 La (4 at 3.25, 2 at 3.27 and 2 at 3.48 Å)"}, "shortest_distances_of_other_pairs_Å": {"Al–Al": 3.76}, "lowest_mixture_of_other_formulas": [{"formula": "LaAl", "space_group": "Cmcm", "share_of_atoms": 0.5, "formation_energy_eV_per_atom": -0.466, "structure_is_from": "the Materials Project"}, {"formula": "LaAg", "space_group": "Pnma", "share_of_atoms": 0.5, "formation_energy_eV_per_atom": -0.268, "structure_is_by_analogy": true}], "energy_above_that_mixture_meV_per_atom": 47}, "structure": {"cell": {"a": 3.76, "b": 5.061, "c": 5.606}, "sites": [["La", "1a", 0, 0, 0], ["La", "1b", 0, 0.5, 0.3823], ["Ag", "1c", 0.5, 0, 0.5422], ["Al", "1d", 0.5, 0.5, 0.8592]], "relaxed_in": "r²SCAN", "before_relaxation": {"source": "a calculated one from the Alexandria database", "space_group": "Pmm2", "cell": {"a": 3.724, "b": 5.15, "c": 5.615}, "sites": [["La", "1a", 0, 0, 0], ["La", "1b", 0, 0.5, 0.3937], ["Ag", "1c", 0.5, 0, 0.5395], ["Al", "1d", 0.5, 0.5, 0.8734]]}}, "notes_on_the_results": {"notes": ["Another structure of this formula, one from Alexandria in space group P4/mmm, lies 14 meV per atom below the crystal. That structure has a formation energy of −0.333 eV per atom and 27.7 Å³ per atom, and is listed with 4 atoms in its primitive cell. On its own mesh of k-points, that structure's gap is zero in r²SCAN.", "No lower state came from starting with parallel or opposed spins."]}, "run_times": {"relaxation_and_ground_state": ["The learned potential PET-MAD, first guess at the structure, which DFT may not use (4 atoms): 11 s on 4 vCPUs (AMD EPYC).", "r²SCAN single point, 12 runs: from 13 s (4 atoms, 320 k-points, light settings) to 57 s (8 atoms, 168 k-points, spin-polarised, light settings) on 4 vCPUs (Intel Xeon), summing to 6.1 min.", "r²SCAN relaxation (4 atoms, 350 k-points, 6 steps): 29 s on 4 vCPUs (Intel Xeon).", "r²SCAN relaxation (4 atoms, 1,980 k-points, 5 steps): 46 s on 16 vCPUs (Intel Xeon).", "r²SCAN single point with band energies (4 atoms, 420 k-points, bands at 355 k-points): 35 s on 4 vCPUs (Intel Xeon).", "Together these used 42 vCPU-minutes."]}}